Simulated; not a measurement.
{"step": "H2O* → OH* + H*", "face": "Ir(211)", "about": "Part of a network of reactions for the thermal atomic layer deposition of Ir on itself. The slab was cut from the crystal at rev-vdW-DF2's lattice (a = 3.859 Å), and is 8.5 Å thick, with its lowest 50% of atoms held. It has (111) terraces three atoms wide, between (100) steps. In rev-vdW-DF2's tests of this slab with Cl, CO and an adatom, a finer k-mesh than the energies' moved an energy of adsorption by up to 0.008 eV (0.4%), a wider cell (where the site was the same) by 0.009 eV (0.5%), and more held layers by 0.02 eV (1.2%), where the percentages are of those energies' mean size.", "method": "Plane-wave PAW DFT in our DFT code. rev-vdW-DF2 made the structures and vibrations, from starts that learned potentials proposed, and r²SCAN+rVV10, optB88-vdW and RPBE are single points on those structures. optB88-vdW is close kin to rev-vdW-DF2, so their agreement shows little, and RPBE has no dispersion, so it binds large fragments too weakly. A star marks what is adsorbed. Each fragment is alone in its cell on a clean face, where a film that grows is crowded and rough. Energies are electronic, with no zero-point energy unless they say so. The slab is Ir72, with its lowest 36 atoms held, in a cell of 1.09 nm² by 25 Å, with a dipole correction. Its k-mesh is 2×2 shifted for structures and 3×3 shifted for energies, which are extrapolated from a Gaussian smearing of 0.2 eV. Each energy had a search for lower electronic states. rev-vdW-DF2's also tested for a magnet, and the other methods have spin only where it found one. Wavenumbers are with the slab held still, so by the reduced mass the stretch of a bond to one of its atoms is too low, by up to about half where that atom is much the lighter. Reactants and products are each at their lowest found, and apart, from runs that aren't among those timed here. Free molecules and solids were relaxed in rev-vdW-DF2 too, in cells and meshes of their own, and each method has one cutoff for them and the slab. Atoms count as bonded within 1.22 times the sum of their covalent radii plus 0.1 Å, and hollows of different stacking aren't told apart.", "search": "The learned potential PET-MAD began 18 scans and 40 guesses with the bonds half made, and refined the lowest, which it also tried at 24 other places. Another learned potential climbed from 32 copies of the lowest tops. DFT tried 2 of the lowest paths, and a lower one may exist. Moves between sites and conformers are taken to be faster than the step. One calculator jumped between all these structures, which is the likely cause of any warning on its trajectory's energy.", "known_errors": ["Against 15 barriers of small molecules on Ru, Rh, Ir and NiAl, derived from measurements (three are those of functionals that match molecular beams, one of them RPBE), the mean absolute error was 0.41 eV (46% of the mean size) in rev-vdW-DF2, 0.50 (55%) in r²SCAN+rVV10, 0.35 (39%) in optB88-vdW and 0.16 (18%) in RPBE. On average rev-vdW-DF2 put the 7 from the gas 0.56 eV (77%) too low, the 5 splittings on the surface 0.29 eV (31%) too low and the 3 recombinations 0.28 eV (22%) too high. In rev-vdW-DF2, 29 differences between them of over 0.2 eV (0.87 on average) were 58% off, and 86% had the right sign. So rev-vdW-DF2 missed our pass mark (0.2 eV and 25%, with differences under 50% off and 85% right in sign). RPBE met it. Trends between faces are barely tested. No measured case had a halogen, a precursor or a large ligand, or was on Mo or a silicide.", "A random 162 steps were searched again on PET-MAD alone, about three times as hard and from another seed. In rev-vdW-DF2 its top was over 0.1 eV lower (about 14% of a typical barrier) in 24, and that much higher in 11. Only 10 of the lower ones were converged saddles that lead to the products, and those were at most 0.5 eV lower.", "As a test of the program alone, VASP made r²SCAN+rVV10 single points on the same structures for 1099 steps of smaller fragments without spin. Its barriers differed from our DFT code's by a mean 0.004 eV (0.6% of their mean size), and by at most 0.03."], "outcome": "The top is a saddle that was converged on DFT's forces, with a negative curvature along its mode. DFT relaxations from its two sides gave the structures before and after it. Those could stop at 0.05 eV/Å, so either may be a shelf and no true minimum.", "top_above_the_reactants_eV": {"rev-vdW-DF2": 0.62, "r²SCAN+rVV10": 0.68, "optB88-vdW": 0.63, "RPBE": 0.64, "range": "0.06 eV, 9% of their mean size (0.06 eV without RPBE)"}, "top_above_the_free_molecule_eV": {"rev-vdW-DF2": -0.11, "r²SCAN+rVV10": -0.21, "optB88-vdW": -0.07, "RPBE": 0.36, "range": "0.57 eV, 304% of their mean size (0.14 eV without RPBE)", "signs": "differ, but only by RPBE's"}, "reaction_energy_eV": {"rev-vdW-DF2": -0.73, "r²SCAN+rVV10": -0.84, "optB88-vdW": -0.72, "RPBE": -0.65, "range": "0.19 eV, 26% of their mean size (0.12 eV without RPBE)", "signs": "agree"}, "rates": {"about": "By transition-state theory, at kT/h over the highest in free energy of the top and the two sides, with no tunnelling, diffusion or count of equivalent paths. Where two fragments meet, a constant is per site, and is to be multiplied by both coverages. The adsorbate's atoms vibrate harmonically on a rigid slab, with imaginary modes and those under 50 cm⁻¹ raised to that, which understates the entropy of what is loosely bound.", "°C": [200, 300, 400], "forward": {"rev-vdW-DF2_zero_point_change_to_the_top_eV": -0.18, "rev-vdW-DF2_prefactor_over_the_top_at_300_°C_per_s": "6.4e+11", "log10_rate_constant_per_s": {"rev-vdW-DF2": [7.1, 8.0, 8.5], "r²SCAN+rVV10": [6.4, 7.3, 8.0], "optB88-vdW": [6.9, 7.8, 8.4], "RPBE": [6.8, 7.7, 8.3], "range": [0.7, 0.7, 0.5], "range_without_RPBE": [0.7, 0.7, 0.5]}}, "backward": {"rev-vdW-DF2_zero_point_change_to_the_top_eV": -0.07, "rev-vdW-DF2_prefactor_over_the_top_at_300_°C_per_s": "1.6e+13", "log10_rate_constant_per_s": {"rev-vdW-DF2": [-0.5, 2.0, 3.7], "r²SCAN+rVV10": [-2.4, 0.3, 2.3], "optB88-vdW": [-0.5, 1.9, 3.6], "RPBE": [0.0, 2.4, 4.0], "range": [2.4, 2.1, 1.7], "range_without_RPBE": [1.9, 1.7, 1.4]}}, "from_the_gas": {"about": "Of an ideal gas that is trapped at every collision, and then either leaves or takes this step, on 15 sites a nm².", "collisions_per_site_and_s_at_10_Pa": [19000.0, 17000.0, 16000.0], "log10_chance_per_collision": {"rev-vdW-DF2": [-0.8, -1.0, -1.2], "r²SCAN+rVV10": [-0.1, -0.3, -0.5], "optB88-vdW": [-1.1, -1.3, -1.4], "RPBE": [-5.6, -5.1, -4.6], "range": [5.5, 4.8, 4.1], "range_without_RPBE": [1.0, 1.0, 0.9]}}}, "in_rev-vdW-DF2": {"apart": {"H2O*": "O to 1 Ir", "H*": "H to 2 Ir", "OH*": "O to 2 Ir"}, "along_the_path": {"before": {"eV_against_the_top_on_the_structures_mesh": -0.62, "parting_O1–H2_Å": 0.98, "bonded": "O to 1 Ir"}, "top": {"eV_against_the_top_on_the_structures_mesh": 0.0, "parting_O1–H2_Å": 1.41, "bonded": "O to 1 Ir; H to 1 Ir"}, "after": {"eV_against_the_top_on_the_structures_mesh": -1.15, "parting_O1–H2_Å": 4.21, "bonded": "O to 2 Ir; H to 1 Ir"}}, "at_the_top": {"bonds_to_the_slab_Å": {"O1–Ir(s)": [2.07], "H2–Ir(s)": [1.76]}, "own_bonds_Å": {"O1–H3": 0.98}, "bader_charge_e": -0.16, "bader_charges_e": {"O1": -0.94, "H2": 0.23, "H3": 0.56}, "work_function_eV": {"clean": 5.53, "with_it": 5.54}, "d_band_centre_of_the_bonded_atoms_when_clean_eV": -1.9, "largest_move_of_a_slab_atom_Å": 0.07, "wavenumbers_cm-1": "1079i 79 199 422 451 772 860 1153 3561", "structure_Å": "O1 0.00 0.00 1.87; H2 -1.08 0.74 1.35; H3 0.77 0.61 1.86; Ir(s) -0.05 -0.99 0.06; Ir(s) -2.20 0.69 0.00"}}, "notes": ["No barrier was sought between the gas and its adsorbed state."], "run_times": ["a search for a fragment's poses with the learned potential PET-MAD (75 atoms): 208 s on 16 vCPUs (AMD EPYC).", "a search for a step's saddles with the learned potential PET-MAD (75 atoms): 414 s on 16 vCPUs (AMD EPYC).", "rev-vdW-DF2 search for a saddle and its ends in our DFT code, with the learned potential PET-MAD choosing the steps (75 atoms): 1,429 s on 16 vCPUs (Intel Xeon).", "rev-vdW-DF2 relaxation of a slab in our DFT code (72 atoms): 37 s on 16 vCPUs (AMD EPYC).", "rev-vdW-DF2 single point on a slab in our DFT code, with a search for lower electronic states, 3 runs (72 to 75 atoms): 23 to 510 s each on 16 vCPUs (AMD EPYC, Intel Xeon).", "r²SCAN+rVV10 single point on a slab in our DFT code, with a search for lower electronic states, 2 runs (72 to 75 atoms): 120 to 250 s each on 16 vCPUs (AMD EPYC, Intel Xeon).", "optB88-vdW single point on a slab in our DFT code, with a search for lower electronic states, 2 runs (72 to 75 atoms): 48 to 60 s each on 16 vCPUs (AMD EPYC).", "RPBE single point on a slab in our DFT code, with a search for lower electronic states, 2 runs (72 to 75 atoms): 37 to 89 s each on 16 vCPUs (AMD EPYC, Intel Xeon).", "searches for saddles and their ends with a learned potential, and not DFT (75 atoms): 16 s on one shared H100.", "rev-vdW-DF2 force constants of an adsorbate by finite differences in our DFT code (75 atoms): 1,413 s on 16 vCPUs (Intel Xeon)."]}